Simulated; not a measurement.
{"formula": "Rb4NaPu3O8", "space_group": "R-3m", "property": "magnetic ground state among collinear orders", "method": {"name": "r²SCAN", "program": "dft", "known_error": "On compounds of Ce, Yb and the actinides in our tests, it told rightly whether a magnet has a net moment or is an antiferromagnet in 29 of 41, and gave moments to 30 of 43 that have no magnetic order."}, "notes": ["The moments are spins alone, and a site's is that within a sphere whose radius is about 0.4 of its atom's shortest bond.", "A label such as O1 counts that element's sites, in the structure's order.", "The values with spin–orbit coupling rest on a further run, with no atom moved and the spins started along c. All the others leave it out. A small change in an actinide's spin doesn't show that the coupling matters little.", "The polarisation is averaged over about 0.1 eV.", "A partly filled 5f shell has several states in r²SCAN, and a calculation can end in one that is up to 0.1 eV per atom above the lowest, with another gap and another ranking of the magnetic orders.", "The moments on plutonium are the spins alone, without the orbital moment, which opposes the spin and is usually as large or larger. The real moments on plutonium, and their order, may be quite different, or they may vanish.", "r²SCAN can give a metal moments that are too large, or that the real one lacks, and can choose the wrong order."], "caution": "Some of these results are doubtful; see the notes after them.", "structure": {"cell": {"a": 7.13, "c": 19.399}, "sites": [["Rb", "3a", 0, 0, 0], ["Rb", "9e", 0.5, 0, 0], ["Na", "3b", 0, 0, 0.5], ["Pu", "9d", 0.5, 0, 0.5], ["O", "6c", 0, 0, 0.2274], ["O", "18h", 0.1512, 0.8488, 0.1079]], "relaxed_in": "r²SCAN", "starting_structure": "a calculated one from the Alexandria database"}, "values": {"magnetic_order": "ferromagnetic", "kind_of_order_is_decided_in_this_method": false, "net_moment_μB_per_formula_unit": 13.0, "magnetisation_T": 0.53, "site_moments_μB": {"Pu": 3.88, "O1": -0.04, "O2": -0.05}, "spin_polarisation_at_fermi_level_percent": 100, "whole_band_gap_of_the_insulating_spin_eV": 4.32, "with_spin_orbit": {"sizes_of_spin_moments_μB": {"Pu": 3.7}, "net_spin_moment_μB_per_formula_unit": 12.54}, "without_it_on_the_same_k_points": {"sizes_of_spin_moments_μB": {"Pu": 3.88}, "net_spin_moment_μB_per_formula_unit": 13.0}, "list_of_orders": [{"order": "parallel spins", "energy_meV_per_magnetic_atom": 0}, {"order": "spins opposed in none of the Pu–Pu pairs at 3.56 Å and all at 6.79 Å", "energy_meV_per_magnetic_atom": 0.2}, {"order": "spins opposed in 1/3 of the Pu–Pu pairs at 3.56 Å and 2/3 at 6.79 Å", "energy_meV_per_magnetic_atom": 9.5}, {"order": "spins opposed in 1/3 of the Pu–Pu pairs at 3.56 Å and 1/3 at 6.79 Å", "energy_meV_per_magnetic_atom": 9.5}]}, "ground_state": {"method": "r²SCAN", "program": "dft", "energy_above_hull_meV_per_atom": 0}, "notes_on_the_results": {"notes": ["By their coarse meshes of k-points, the list's energies can be several meV off.", "The magnetic order is undecided, since the lowest states are too close to rank with confidence. One of them has opposed spins and no net moment, and the values are for another.", "This is the lowest state found from nine collinear starts. The list's distances and energies, per Pu, are from rougher runs with fewer k-points, on the structure relaxed from parallel spins. With the full k-points, and relaxed only where that promised a gain, the best other state lies 0.2 meV per Pu higher. The list leaves out further states, from +9.6 up.", "The ground state's Fermi level lies less than 0.1 eV above a gap of about 0.6 eV, with 1 electron between them for every 16 atoms. It is a half-metal, with its gap in the minority spin. r²SCAN puts the filled 5f levels of plutonium too high and the empty ones too low, which can close a gap, and then makes its magnetic order and spin polarisation unreliable. Such salts are usually insulators, so the real crystal may well have a gap."]}}